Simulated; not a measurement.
{"formula": "In2O3", "space_group": "R-3c", "property": "phonon spectrum", "method": {"name": "harmonic phonons by finite displacements in r²SCAN", "program": "The DFT code for the forces and phonopy 4.13 for the interpolation, with our own scripts for the force constants and sums", "known_error": "In our tests of r²SCAN on insulators without moments, the highest optical frequency at Γ, without any longitudinal shift, was typically 1.3% from the measured one (91 crystals) and the entropy at 298 K 1.2% (62), with nine in ten within about 6 and 4%, but one soft polar mode was 30% too low."}, "notes": ["The force constants are from frozen waves at 4 distinct wavevectors, on a superlattice that is at least 11 Å across.", "The LO–TO splitting is from Born charges and ε∞ found by perturbation theory with r²SCAN.", "The sums over the modes are given whether or not the crystal survives to each temperature, and leave out anharmonicity and thermal expansion.", "An instability between the calculated wavevectors could be missed, as could a weak one to a uniform strain.", "The Debye temperature is that of a Debye spectrum with the same mean frequency, and can lie far from the usual one, which rests on the sound waves.", "The dispersion's lines are in the reciprocal axes of the conventional cell, and run from Γ up to the wave that doubles the primitive cell. A point with * is interpolated, which is least sure for the lowest branches, and can make a real mode imaginary. At ζ = 0 the longitudinal modes have their shift for that direction.", "Wavevectors q are in the reciprocal axes of the conventional cell.", "The remaining notes are on the crystal's structure and ground state.", "The measured crystal that matches it was made under high pressure, and may be only metastable at normal pressure.", "A real form can lie above another if it is made at high pressure or temperature. DFT can also misrank two forms, as r²SCAN puts rutile above anatase, and hcp Co above bcc.", "The gap of an oxide of Zn, Cd, In or tetravalent Sn in r²SCAN is often half the real one."], "caution": "The crystal's structure or ground state is in some doubt; see the notes after the results.", "structure": {"cell": {"a": 5.508, "c": 14.561}, "sites": [["In", "12c", 0, 0, 0.143], ["O", "18e", 0.2966, 0, 0.25]], "relaxed_in": "r²SCAN", "starting_structure": "a measured one from the Crystallography Open Database"}, "values": {"has_imaginary_modes": false, "highest_frequency_cm-1": 611, "optical_frequencies_at_gamma_cm-1": [128, 163, 171, 171, 176, 176, 220, 220, 239, 262, 270, 270, 296, 296, 378, 378, 382, 425, 425, 481, 481, 484, 497, 551, 582, 582, 611], "frequencies_at_zone_boundary_cm-1": {"q = (0, 1/2, 1)": [87, 108, 109, 110, 125, 137, 146, 154, 184, 187, 235, 253, 281, 292, 313, 314, 336, 337, 382, 421, 445, 456, 479, 499, 519, 521, 545, 592, 597, 606], "q = (1/2, 0, 1/2)": [93, 93, 100, 100, 124, 124, 191, 191, 204, 204, 216, 216, 258, 258, 308, 308, 360, 360, 414, 414, 431, 431, 469, 469, 510, 510, 594, 594, 601, 601], "q = (0, 0, 3/2)": [100, 100, 100, 100, 116, 116, 186, 186, 210, 210, 210, 210, 301, 301, 301, 301, 377, 377, 398, 398, 398, 398, 528, 528, 538, 538, 538, 538, 609, 609]}, "dispersion_cm-1": {"(ζ, 0, 0)": {"ζ = 0": [0, 0, 0, 128, 163, 171, 171, 176, 176, 220, 220, 239, 262, 270, 270, 296, 329, 378, 378, 382, 425, 478, 481, 484, 497, 551, 582, 582, 602, 611], "ζ = 3/4*": [77, 83, 108, 117, 126, 142, 156, 175, 192, 207, 225, 232, 278, 287, 298, 316, 348, 357, 400, 411, 418, 456, 479, 493, 510, 529, 570, 573, 606, 608], "ζ = 3/2": [87, 108, 109, 110, 125, 137, 146, 154, 184, 187, 235, 253, 281, 292, 313, 314, 336, 337, 382, 421, 445, 456, 479, 499, 519, 521, 545, 592, 597, 606]}, "(ζ, ζ, 0)": {"ζ = 0": [0, 0, 0, 128, 163, 171, 171, 176, 176, 220, 220, 239, 262, 270, 270, 296, 329, 378, 378, 382, 425, 478, 481, 484, 497, 551, 582, 582, 602, 611], "ζ = 1/3*": [90, 99, 103, 107, 118, 131, 146, 165, 210, 217, 219, 235, 264, 280, 297, 318, 345, 355, 414, 415, 432, 434, 476, 488, 500, 516, 580, 591, 597, 607], "ζ = 1/2": [87, 108, 109, 110, 125, 137, 146, 154, 184, 187, 235, 253, 281, 292, 313, 314, 336, 337, 382, 421, 445, 456, 479, 499, 519, 521, 545, 592, 597, 606]}, "(0, 0, ζ)": {"ζ = 0": [0, 0, 0, 128, 163, 171, 171, 176, 176, 220, 220, 239, 270, 270, 296, 296, 378, 378, 380, 382, 425, 425, 481, 481, 497, 551, 582, 582, 601, 611], "ζ = 3/4*": [55, 55, 90, 121, 141, 141, 157, 193, 193, 219, 219, 223, 280, 280, 303, 303, 376, 381, 383, 383, 420, 420, 497, 497, 509, 544, 571, 571, 603, 611], "ζ = 3/2": [100, 100, 100, 100, 116, 116, 186, 186, 210, 210, 210, 210, 301, 301, 301, 301, 377, 377, 398, 398, 398, 398, 528, 528, 538, 538, 538, 538, 609, 609]}}, "density_of_states": {"bin_width_cm-1": 40, "percent_of_modes": [0, 2, 11, 9, 7, 9, 6, 8, 6, 4, 8, 7, 7, 3, 7, 6]}, "mean_frequency_cm-1": 325, "mean_frequency_by_element_cm-1": {"In": 174, "O": 426}, "debye_temperature_of_the_mean_frequency_K": 623, "widest_gap_cm-1": 0, "zero_point_energy_meV_per_atom": 60.4, "vibrational_free_energy_meV_per_atom": {"50 K": 60, "100 K": 59, "200 K": 49, "298 K": 31, "600 K": -60, "1000 K": -237}, "vibrational_entropy_J_per_K_mol_atoms": {"50 K": 1.3, "100 K": 5.1, "200 K": 13.5, "298 K": 20.8, "600 K": 36.1, "1000 K": 48.4}, "isochoric_heat_capacity_J_per_K_mol_atoms": {"50 K": 3.1, "100 K": 8.4, "200 K": 16.1, "298 K": 19.9, "600 K": 23.4, "1000 K": 24.4}, "isochoric_specific_heat_at_298_K_J_per_g_K": 0.358, "mean_on_site_force_constant_N_per_m": {"In": 259, "O": 186}, "rms_displacement_along_one_axis_at_298_K_Å": {"In": 0.065, "O": 0.076}, "rms_displacement_along_one_axis_at_0_K_Å": {"In": 0.032, "O": 0.054}, "rms_displacement_by_axis_at_298_K_Å": {"In": {"c": 0.069, "perpendicular to c": 0.063}, "O": {"c": 0.081, "perpendicular to c": 0.073}}}, "measured": ["The measured highest Raman-active phonon that isn't an LO mode is 590 cm⁻¹, the highest Raman-active mode, of Eg symmetry, at room temperature, by Raman scattering, on a powder (García-Domene et al., Journal of Physical Chemistry C, 2015).", "A measured frequency includes anharmonicity, which a harmonic one leaves out, and a mode that the measurement doesn't see can lie higher.", "Measured on In2O3 (Ia-3): heat capacity 92 J/(mol K) (298.15 K).", "Measured on In2O3 (Ia-3): heat capacity 18.4 J/(K·mol of atoms) (298.15 K).", "Measured: highest zone-centre phonon 590.3 cm⁻¹ (powder, room-temperature Raman scattering).", "Measured: standard entropy 107.95 J/(mol K) (α, 298 K)."], "ground_state": {"method": "r²SCAN", "program": "dft", "energy_above_hull_meV_per_atom": 21, "magnetic_order": "none"}, "notes_on_the_results": {"notes": ["The optical frequencies at Γ are without the shift of the longitudinal modes, which takes none above the highest.", "The zone's boundary is listed only where a wave doubles the cell. The softest mode there has 87% of its kinetic energy on In and 13% on O.", "The spectrum has no gap wider than 6 cm⁻¹.", "The remaining notes are on the crystal's structure and ground state.", "The crystal lies 21 meV per atom above another structure of this formula, a measured one (COD 2310009) in space group Ia-3."]}, "run_times": {"this_property": ["r²SCAN single point, 7 runs (10 atoms, 6×6×6 k-mesh): 8 to 42 s each on 4 vCPUs, summing to 2.9 min.", "r²SCAN single point, 19 runs (20 atoms, 108 k-points): 9 to 18 s each on 16 vCPUs (AMD EPYC), summing to 4.1 min.", "r²SCAN DFPT permittivity and Born charges with their ground state (10 atoms, 5×5×5 k-mesh, further k-points of its own for the field's response): 57 s on 4 vCPUs (Intel Xeon 6975P-C).", "phonopy, phonon spectrum and thermal properties from given force constants (10 atoms): 3 s on 4 vCPUs (AMD EPYC).", "phonopy, phonon density of states from given force constants (10 atoms): 2 s on 4 vCPUs (AMD EPYC).", "phonopy, phonon dispersion from given force constants (10 atoms): 2 s on 4 vCPUs (AMD EPYC).", "Together these used 82 vCPU-minutes."]}}